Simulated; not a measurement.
{"formula": "PrIn2Cl5", "space_group": "Pnma", "property": "large polarons", "method": {"name": "r²SCAN+rVV10, by Fröhlich's model and Feynman's solution of it, from the band masses, the Born charges and the vibrations at Γ, with the response to a field in r²SCAN", "program": "our DFT code", "known_error": "In our tests on six simple semiconductors and halides, the electrons' coupling lay within 20% of the value that follows from measurements in five (listed by Devreese, arXiv:cond-mat/0004497) and was half of it in CuCl (whose measured phonon we took from memory), and holes, edges of d or f bands and compounds of Pb, Bi or Po weren't tested; none of those tests used our PAW files with 4f in the core."}, "notes": ["Spin–orbit coupling is left out. Where an edge is made of the levels of In, other than s levels, it can change that carrier's mass severalfold, and the other values change with the mass.", "With 4f held in the core, the band edges are those of the other electrons, and the real crystal may have a 4f level between them.", "Masses are in electron masses, at the polar phonons' energy from each band edge, and α is the Fröhlich coupling. The model leaves out short-range forces, which can trap a carrier whatever its α.", "Here k is in the reciprocal vectors of the cell that is given.", "The remaining notes are on the crystal's structure and ground state.", "Pr is calculated as trivalent, with its 4f electrons held in the core, so their moment and levels are left out. Its PAW file is pslibrary's, regenerated with an added f projector that was set by agreement with VASP.", "The gap in r²SCAN+rVV10 is usually too narrow, but the 4f levels that are left out, above all Pr's and Tb's, can really lie inside a wide gap, and make the real one narrower still."], "structure": {"cell": {"a": 12.559, "b": 8.832, "c": 7.991}, "sites": [["Pr", "4c", 0.0067, 0.25, 0.0785], ["In", "8d", 0.1703, 0.0091, 0.5572], ["Cl", "4c", 0.0038, 0.25, 0.4306], ["Cl", "4c", 0.1913, 0.25, 0.8875], ["Cl", "4c", 0.2884, 0.25, 0.3415], ["Cl", "8d", 0.0738, 0.5457, 0.1719]], "relaxed_in": "r²SCAN+rVV10", "starting_structure": "a calculated one from the Materials Project"}, "values": {"electron_frohlich_coupling": 4.28, "electron_polaron_binding_meV": 91, "electron_polaron_mass_m_e": 2.1, "hole_frohlich_coupling": 3.88, "hole_polaron_binding_meV": 82, "hole_polaron_mass_m_e": 1.6, "mean_longitudinal_polar_phonon_meV": 20}, "ground_state": {"method": "r²SCAN+rVV10", "program": "our DFT code", "energy_above_hull_meV_per_atom": 12, "magnetic_order_without_4f_moments": "none"}, "notes_on_the_results": {"notes": ["ε∞ is 4.42 and ε₀ is 27.7, and 1/ε∞ − 1/ε₀, as a mean over directions, is 0.187. The longitudinal polar modes that screen most lie between 9 and 30 meV. One mean stands for them only roughly.", "Electrons, at a point near k = (0, 0, 0.33): the conductivity mass is 0.71, and α uses ⟨√m⟩² = 0.72. Summed over the polar modes, α is 4.28, and with a mean phonon of 20 meV the length √(ħ/2mω) is 16.3 Å. The polaron is bound by 90.7 meV, and its mass is 2.1.", "Holes, at Γ: the conductivity mass is 0.56, and α uses ⟨√m⟩² = 0.60. Summed over the polar modes, α is 3.88, and with a mean phonon of 20 meV the length √(ħ/2mω) is 17.9 Å. The polaron is bound by 81.8 meV, and its mass is 1.6. With the band's anisotropy, the coupling is taken to add to the polaron's mass as α = 4.34 would in a round band."]}, "run_times": {"this_property": ["Our DFT code, r²SCAN+rVV10 finite-difference Γ-point phonons with their ground state (32 atoms, 24 k-points): 41 min on 16 vCPUs (Intel Xeon).", "Our DFT code, r²SCAN DFPT permittivity and Born charges with their ground state (32 atoms, 24 k-points, 144-point k-mesh for the field's response in a reduced basis): 16 min on 16 vCPUs (AMD EPYC).", "Our DFT code, r²SCAN+rVV10 single point with band energies, 3 runs (32 atoms, 18 k-points): from 7 s (bands at 1 k-point) to 92 s (bands at 56 k-points) on 16 vCPUs, summing to 2.4 min.", "Together these used 16 vCPU-hours."]}}